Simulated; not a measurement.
{"formula": "ZnSiAsP", "space_group": "Cc", "property": "point defect", "of": {"defect": "P vacancy"}, "method": {"name": "r²SCAN supercell at one k-point, searched from several starting structures in PBEsol, corrected for its size, and set against HSE06's band edges", "program": "VASP 6.6.1, with our DFT code for the band edges and the permittivity, and pydefect 0.10.1 for the correction", "known_error": "Seven anion vacancies' levels were 0.6 eV from measured ones on average; formation energies were 0.5 eV off for Schottky and Frenkel pairs, nearly all in halides, and a like calculation of neutral oxygen vacancies was 0.8 eV off."}, "notes": ["Charges from +3 to −1 were calculated, in a supercell of 48 atoms whose images lie 10.2 Å apart. There, at one mean-value k-point, away from Γ, VASP relaxed 13 defect structures with PBEsol, and then, with r²SCAN, the best at each charge that the defect held. A relaxation stops, often at its first step in the second functional, once it is predicted to gain under 4 meV more in the first or 8 meV in the second, and that gain is counted. One that runs out of steps may have up to 50 meV left. The size correction (after Kumagai and Oba) uses a static permittivity of 11.8 to 12.0 by axis.", "The remaining notes are on the crystal's structure and ground state.", "The gap in r²SCAN is typically 20 to 30% too narrow, by our tests."], "caution": "Some of these results are doubtful; see the notes after them.", "structure": {"cell": {"a": 7.771, "b": 7.766, "c": 6.576, "beta": 125.75}, "sites": [["Zn", "4a", 0, 0.1338, 0], ["Si", "4a", 0.0137, 0.3803, 0.4998], ["As", "4a", 0.1403, 0.1307, 0.7499], ["P", "4a", 0.1256, 0.3842, 0.2502]], "relaxed_in": "r²SCAN", "starting_structure": "a calculated one from the Open Quantum Materials Database"}, "values": {"host_band_gap_eV": 1.81, "stable_charges": null, "transition_levels": [{"charges": "+1/-1", "above_valence_band_eV": 0.96, "below_conduction_band_eV": 0.85}], "formation_energy_with_fermi_level_at_valence_band_top_eV": {"+2": 2.12, "+1": 1.61, "0": 2.62, "-1": 3.54}, "formation_energy_with_fermi_level_in_mid_gap_eV": 2.52, "growth_for_these_energies": {"favours_the_defect": "most", "chemical_potentials_from_elements_at_0_K_eV": {"P": -0.81}, "in_equilibrium_with": ["elemental Si", "elemental Zn", "solid ZnSiP₂ from the Materials Project"]}, "opposite_growth": {"chemical_potentials_from_elements_at_0_K_eV": {"P": -0.25}, "in_equilibrium_with": ["elemental As", "solid ZnSiAs₂ from the Materials Project", "solid ZnSiP₂ from the Materials Project"], "adds_to_formation_energy_eV": 0.56}, "capture_of_a_carrier": {"charge_before": -1, "captures": "hole", "zero_phonon_line_eV": 0.91, "relaxation_energy_eV": 0.15, "mean_phonon_energy_meV": 29, "huang_rhys_factor": 5.2, "classical_barrier_to_nonradiative_capture_eV": 0.97, "emission_peak_if_radiative_eV": 0.76, "emission_width_at_300_K_eV": 0.22}}, "ground_state": {"method": "r²SCAN", "program": "our DFT code", "energy_above_hull_meV_per_atom": 4, "magnetic_order": "none"}, "notes_on_the_results": {"notes": ["Aligned by the mean electrostatic potential, HSE06's valence-band top lies 0.27 eV below r²SCAN's, and its conduction-band bottom 0.11 eV above r²SCAN's, whose gap is 1.43 eV with the supercell's settings. Unless it is said below, a deep level stays put while those edges move, so its depth changes by that edge's shift.", "The level (+1/−1) takes more than one electron at once, but there the charge 0 lies 0.05 eV higher, so near that a negative U isn't shown.", "At a charge of +1, its 2 nearest Si (at first 2.26 Å away) move about 0.1 Å inwards, and its 2 nearest Zn (at first 2.36 Å away) move about 0.35 Å outwards. At a charge of −1, one Zn atom nearby moves 1.4 Å towards the site, and then has 2 Si at 2.47 to 2.53 Å, 1 As at 2.65 Å and 1 P at 2.98 Å.", "These energies put the crystal 4 meV per atom above its competing phases of other formulas, which is within the functional's error, so it is taken as level with them, which narrows the chemical potentials' range or fixes them.", "At a charge of −1 the defect can capture a hole from the valence-band top, which frees 0.91 eV. The atoms then move, by 3.1 amu^½ Å in mass-weighted distance, and give 0.15 eV to phonons, so the emission peaks at 0.76 eV. By the forces that set off that motion, the phonons' mean energy is 29 meV, and so the Huang–Rhys factor is 5.2. That makes the band 0.16 eV wide at half its height in the cold, and 0.22 eV at 300 K. The two states' parabolas cross 0.97 eV up, which is the classical barrier to capture without light. Any error in HSE06's gap passes into these energies. This capture is at the level (0/−1), 0.91 eV above the valence-band top and 0.89 eV below the conduction-band bottom. That isn't among the levels above, since the state at a charge of 0 misses being stable by 0.05 eV where it comes nearest. In that state, with one unpaired electron and 56% of the atoms' spin on two Si, two As and one P, one Zn atom nearby moves 1.0 Å towards the site, and then has 2 As at 2.62 to 2.98 Å, 1 P at 2.68 Å and 2 Si at 2.69 to 2.81 Å. Stiff modes rule the phonons' mean energy, so the Huang–Rhys factor is a lower bound. In our tests in GaN, this method's emission peaks were 0.15 to 0.9 eV too low.", "A separate search, for the crystal's doping limits, found this defect lower, with a formation energy at the valence-band top of 6.94 eV at a charge of −3. So which charges are stable isn't settled, nor is any level or energy that this undercuts.", "These numbers aren't settled, and are only for information. The charges that came out stable are +1 and −1.", "At a charge of +2, where it isn't stable, the last carriers may be the band's own, which only so small a cell holds near the defect. Only the nearest neighbours are listed, so longer bonds may be left out."]}, "run_times": {"this_property": ["Our DFT code, r²SCAN single point (8 atoms, 60 k-points): 10 s on 4 vCPUs (AMD EPYC).", "Our DFT code, HSE06 single point with band energies (8 atoms, 100 k-points, bands at 3 k-points): 83 s on 16 vCPUs (AMD EPYC).", "Our DFT code, r²SCAN single point with band energies (8 atoms, 128 k-points, bands at 4 k-points): 17 s on 4 vCPUs (AMD EPYC).", "Our DFT code, r²SCAN DFPT Γ-point phonons, permittivity and Born charges with their ground state (8 atoms, 128 k-points, 432-point k-mesh for the density and further k-points of its own for the field's response): 75 s on 16 vCPUs (AMD EPYC).", "pydefect, finite-size charge corrections, 14 runs: 2 to 3 s each on 4 vCPUs, summing to 34 s.", "Its runs, timed or not, include those on the perfect crystal, and any on an element, but not those behind its hull of competing phases."]}}